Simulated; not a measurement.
{"formula": "Mg3ScS4", "space_group": "I4/mmm", "property": "relaxed structure and formation energy", "method": {"name": "r²SCAN", "program": "dft", "known_error": "On compounds other than oxides and halides in our tests, it missed measured formation enthalpies by 0.06 eV per atom and volumes by 1.6% on average. Its competing phases and elements may have used any of our builds. Put on one zero, their energies agreed within 0.13 meV per atom in nine of ten, but about one magnetic run in fifty ended in another state."}, "notes": ["A learned potential took the relaxation's first steps, and DFT finished it. No distortion of lower symmetry was looked for, except any that an order of spins or orbitals brings, so the crystal may be unstable against one.", "The hull is built from a list of measured and predicted phases of these elements, in the same method. Most of those were relaxed by a learned potential and then loosely by DFT, which in a few left the potential's cell as it was.", "In our tests the cohesive energies of 22 transition metals missed by 0.4 eV per atom on average, and a compound carries its elements' errors in proportion.", "The states at the Fermi level are averaged over about 0.1 eV.", "A label such as Mg1 counts that element's sites, in the structure's order.", "The formation energy is relative to hcp Mg, hcp Sc (ferromagnetic in r²SCAN, unlike the real metal; the moments lower that metal by about 40 meV per Sc atom) and orthorhombic S₈.", "Our list of phases has no other structure of this formula, so none was compared."], "caution": "Some of these results are doubtful; see the notes after them.", "values": {"formation_energy_eV_per_atom": -1.697, "energy_above_hull_meV_per_atom": 91, "cohesive_energy_eV_per_atom": 4.32, "band_gap_eV": 0.0, "states_at_fermi_level_per_eV_per_atom": 0.31, "unenhanced_sommerfeld_coefficient_mJ_per_K2_per_mol_of_atoms": 0.73, "density_g_per_cm3": 2.88, "volume_Å3_per_atom": 17.77, "magnetic_order": "antiferromagnetic", "kind_of_order_is_decided_in_this_method": true, "net_moment_μB_per_formula_unit": 0.0, "dimensions_of_bonding": 3, "is_polar": false, "nearest_neighbours_Å": {"Mg–S": 2.58, "Sc–S": 2.6}, "neighbours": {"Mg1": "6 S (2 at 2.58 and 4 at 2.60 Å) [MgS₆ octahedron]", "Mg2": "6 S (4 at 2.60 and 2 at 2.63 Å) [MgS₆ octahedron]", "Sc": "6 S (4 at 2.60 and 2 at 2.67 Å) [ScS₆ octahedron]", "S1": "4 Mg (2 at 2.60 and 2 at 2.63 Å) and 2 Sc at 2.60 Å", "S2": "5 Mg (1 at 2.58 and 4 at 2.60 Å) and 1 Sc at 2.67 Å"}, "shortest_distances_of_other_pairs_Å": {"Mg–Mg": 3.68, "Mg–Sc": 3.68}, "lowest_mixture_of_other_formulas": [{"formula": "MgS", "space_group": "Fm-3m", "share_of_atoms": 0.75, "formation_energy_eV_per_atom": -1.677, "structure_is_from": "the Materials Project"}, {"formula": "ScS", "space_group": "P6_3/mmc", "share_of_atoms": 0.25, "formation_energy_eV_per_atom": -2.123, "structure_is_by_analogy": true}], "energy_above_that_mixture_meV_per_atom": 91}, "structure": {"cell": {"a": 5.202, "c": 10.502}, "sites": [["Mg", "2a", 0, 0, 0], ["Mg", "4d", 0, 0.5, 0.25], ["Sc", "2b", 0, 0, 0.5], ["S", "4c", 0, 0.5, 0], ["S", "4e", 0, 0, 0.2455]], "relaxed_in": "r²SCAN", "before_relaxation": {"source": "a calculated one from the Alexandria database", "space_group": "I4/mmm", "cell": {"a": 5.233, "c": 10.532}, "sites": [["Mg", "2a", 0, 0, 0], ["Mg", "4d", 0, 0.5, 0.25], ["Sc", "2b", 0, 0, 0.5], ["S", "4c", 0, 0.5, 0], ["S", "4e", 0, 0, 0.2468]]}}, "notes_on_the_results": {"notes": ["Through its 6 S, Mg1 shares edges with 8 Mg and 4 Sc, and corners with 4 Mg (Mg–S–Mg 180°) and 2 Sc. Through its 6 S, Mg2 shares edges with 8 Mg and 4 Sc, and corners with 6 Mg (Mg–S–Mg 178 to 180°). Through its 6 S, Sc shares edges with 12 Mg, and corners with 2 Mg and 4 Sc (Sc–S–Sc 180°).", "Only some starts reach its moments, and DFT often gives such a metal moments that the real one lacks, so this one's may not be real."]}, "run_times": {"relaxation_and_ground_state": ["The learned potential PET-MAD, first guess at the structure, which DFT may not use (8 atoms): 8 s on 4 vCPUs (Intel Xeon).", "r²SCAN single point, 12 runs: from 4 s (8 atoms, 256 k-points, light settings) to 13 s (8 atoms, 245 k-points, spin-polarised, light settings) on 4 vCPUs (Intel Xeon), summing to 1.7 min.", "r²SCAN single point, 3 runs (16 atoms, spin-polarised): from 5 s (300 k-points) to 18 s (128 k-points, light settings) on 16 vCPUs, summing to 33 s.", "r²SCAN relaxation, 6 runs: from 4 s (8 atoms, 600 k-points, 4 steps) to 14 s (16 atoms, 128 k-points, spin-polarised, 5 steps) on 16 vCPUs, summing to 45 s.", "r²SCAN single point with band energies (16 atoms, 300 k-points, bands at 108 k-points, spin-polarised): 10 s on 16 vCPUs (AMD EPYC).", "Together these used 31 vCPU-minutes."]}}